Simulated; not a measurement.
{"formula": "HgAu2F8", "space_group": "P4/mcc", "property": "quasiparticle band gap", "method": {"name": "G₀W₀ from r²SCAN, without phonons or spin–orbit coupling, but for the values that name the coupling", "program": "dft", "known_error": "In our tests on 16 semiconductors with heavy atoms, none an oxide, G₀W₀ from r²SCAN missed the measured band gap by 0.2 eV on average without spin–orbit coupling, and by 0.13 with it."}, "notes": ["For the gap with spin–orbit coupling, each band edge is moved as the coupling moves it in r²SCAN.", "Excitons absorb light below this gap: in our calculations on halides by 0.1 eV in a network with a narrow gap, as in PbI₂, and by 0.5 to 2.3 eV where the gap is wide or the complexes are separate, as in NaCl, LiF and Cs₂TiBr₆.", "The DFT code gives the quasiparticle levels, and our own scripts extrapolate them in plane waves and k-points and interpolate them onto a denser mesh of k-points."], "caution": "Some of these results are doubtful; see the notes after them.", "values": {"band_gap_eV": 4.95, "gap_type": "direct, or nearly so", "valence_top_at": "M", "conduction_bottom_at": "M", "least_direct_gap_eV": 4.95, "numerical_error_eV": 0.08, "quasiparticle_weight_at_valence_top": 0.76, "quasiparticle_weight_at_conduction_bottom": 0.79, "gap_between_the_same_states_in_r²SCAN_eV": 2.11, "gap_between_the_same_states_with_bare_exchange_eV": 12.6, "band_gap_with_spin_orbit_eV": 4.81, "least_direct_gap_with_spin_orbit_eV": 4.81}, "structure": {"cell": {"a": 5.786, "c": 10.452}, "sites": [["Hg", "2a", 0, 0, 0.25], ["Au", "4e", 0, 0.5, 0], ["F", "16n", 0.152, 0.3131, 0.1286]], "relaxed_in": "r²SCAN", "starting_structure": "a measured one from the Crystallography Open Database"}, "ground_state": {"method": "r²SCAN", "program": "dft", "energy_above_hull_meV_per_atom": 0, "band_gap_eV": 2.11, "band_gap_with_spin_orbit_eV": 1.97, "magnetic_order": "none"}, "notes_on_the_results": {"notes": ["Other k-points, in another valley or along a flat band, lie so near an edge in energy that whether the gap is direct is too close to tell. Taken at face value, the valence band is 0.01 eV lower at Γ than at M.", "On 18 k-points, with the screening and the empty bands cut off at 100 eV, G₀W₀'s gap is an unconverged 4.74 eV. Extrapolating the mesh, from 8 and 18 points, changes that by 0.00 eV. Extrapolating the basis, by runs with harder PAW files and cutoffs of up to 260 eV on a coarser mesh, and by a remainder that is fitted to higher cutoffs in small cells, changes it by +0.21 eV. An edge lies between the mesh's points, where the correction is interpolated. The numerical error is about ±0.08 eV, mostly from the basis.", "G₀W₀ more than doubles r²SCAN's gap, so it depends more than usual on that start. In our tests on 14 such crystals, a start from HSE06 gave 0.1 to 1.3 eV more, with a median of 0.45.", "The remaining notes are on the crystal's structure and ground state.", "Learned potentials relaxed some other structures of this formula and put them higher, and DFT didn't calculate them, so one may still be lower."]}, "run_times": {"this_property": ["G₀W₀@r²SCAN quasiparticle energies with their ground state, 4 runs (22 atoms): from 34 s (2 k-points, 909 bands, 100 eV screening cutoff) to 3.1 min (2 k-points, 1,798 bands, 165 eV screening cutoff) on 4 vCPUs (Intel Xeon), summing to 6.9 min.", "G₀W₀@r²SCAN quasiparticle energies with their ground state, 2 runs (22 atoms): 65 s (18 k-points, 909 bands, 100 eV screening cutoff) and 65 s (2 k-points, 3,445 bands, 260 eV screening cutoff) on 16 vCPUs.", "r²SCAN single point with band energies (22 atoms, 36 k-points, bands at 5 k-points): 13 s on 4 vCPUs (Intel Xeon).", "r²SCAN+SOC single point with band energies (22 atoms, 36 k-points, with a search for the band edges over many further k-points): 11 s on 16 vCPUs (AMD EPYC).", "Together these used 66 vCPU-minutes."]}}